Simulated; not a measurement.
{"formula": "AgCuIn2S4", "space_group": "I-42m", "property": "dielectric response", "method": {"name": "r²SCAN perturbation theory, at 0 K", "program": "dft"}, "notes": ["In our tests on crystals that have gaps under 1.5 eV and no Pb or Bi, the electronic permittivity was up to 40% off.", "Our six compounds of Cu had electronic permittivities 15 to 38% too high.", "The indices and the reflectance, at normal incidence, hold well below the gap and above the vibrations, and the polarisability is by Clausius and Mossotti's relation. A single permittivity is a mean over directions, and the single index and the reflectance follow from the mean electronic permittivity. The principal indices are listed lowest first, and the birefringence is their spread.", "Tensors have x along a and y in the plane of a and b, and a Born tensor is that of the atom at its site's listed position, with a row for each direction of the field.", "The listed frequencies are harmonic, at Γ and transverse, with each degenerate set given once. Stability away from Γ wasn't calculated.", "The static permittivity is for a cell that keeps its shape, so it leaves out any part from a piezoelectric strain.", "The remaining notes are on the crystal's structure and ground state.", "r²SCAN puts Cu's and Ag's filled d levels too high, so such a compound's gap is typically 0.6 to 1.1 eV too narrow, and can close."], "caution": "Some of these results are doubtful; see the notes after them.", "structure": {"cell": {"a": 5.681, "c": 11.296}, "sites": [["Ag", "2a", 0, 0, 0], ["Cu", "2b", 0, 0, 0.5], ["In", "4d", 0, 0.5, 0.25], ["S", "8i", 0.2316, 0.2316, 0.3803]], "relaxed_in": "r²SCAN", "starting_structure": "a calculated one from the Alexandria database"}, "values": {"static_permittivity": 11.6, "electronic_permittivity": 8.42, "ionic_permittivity": 3.19, "refractive_index": 2.9, "principal_refractive_indices": [2.901, 2.901, 2.902], "birefringence": 0.001, "reflectance_below_the_gap": 0.238, "electronic_polarisability_Å3_per_formula_unit": 31.0, "static_permittivity_tensor": [[12.1, 0, 0], [0, 12.1, 0], [0, 0, 10.6]], "electronic_permittivity_tensor": [[8.42, 0, 0], [0, 8.42, 0], [0, 0, 8.42]], "born_charges_e": [{"site": "Ag", "mean": 1.14, "tensor": [[1.15, 0, 0], [0, 1.15, 0], [0, 0, 1.1]]}, {"site": "Cu", "mean": 0.97, "tensor": [[1.01, 0, 0], [0, 1.01, 0], [0, 0, 0.89]]}, {"site": "In", "mean": 2.89, "tensor": [[3.1, 0.01, 0], [-0.01, 3.1, 0], [0, 0, 2.47]]}, {"site": "S", "mean": -1.97, "tensor": [[-2.09, 0.76, -0.05], [0.76, -2.09, -0.05], [-0.14, -0.14, -1.73]]}], "infrared_active_frequencies_cm-1": [48, 52, 84, 133, 140, 214, 259, 286, 295, 302], "permittivity_that_each_adds": [0.08, 0.03, 0.03, 0.11, 0.03, 1.33, 0.4, 0.59, 0.19, 0.4], "other_optical_frequencies_cm-1": [74, 254, 299, 303, 325], "highest_polar_longitudinal_frequency_cm-1": 325}, "ground_state": {"method": "r²SCAN", "program": "dft", "energy_above_hull_meV_per_atom": 6, "magnetic_order": "none"}, "notes_on_the_results": {"notes": ["The k-mesh may be coarse for the vibrations. It wasn't refined further, since a small error in their forces would change the static permittivity by under 4%.", "The least direct gap is only 0.31 eV in r²SCAN, whose gaps are usually too narrow, so the electronic permittivity and the figures that follow from it may be too large. In our tests r²SCAN's ε∞ was 7% above measurement in GaAs, but 29% in Cu₂O, whose band edge has d states.", "Of the 3.19 that the ions add to the mean permittivity, 1.33 comes from the vibration at 214 cm⁻¹ (kinetic energy 77% S and 12% Cu), 0.59 from that at 286 cm⁻¹ (83% S and 16% In) and 0.40 from that at 259 cm⁻¹ (77% S and 19% In). The lowest vibration that adds 0.1 or more is at 133 cm⁻¹ (57% Cu, 20% In and 13% Ag), and adds 0.11. The polar vibrations' mean frequency, weighted by what each adds and taken over inverse squares, is 211 cm⁻¹. That leaves out those under 52 cm⁻¹, which together add only 0.08.", "The lowest optical vibration's kinetic energy is 49% Ag, 34% In and 12% S, and the highest one's 89% S and 11% In."], "on_the_method": {"known_error": "In our tests against measurements, in r²SCAN, electronic permittivities over 5, in transition metals' compounds, were typically 16% too high (12 crystals), and static ones under 20 in those compounds were 13% off (10, mostly measured at room temperature)."}}, "run_times": {"this_property": ["r²SCAN DFPT Γ-point phonons, permittivity and Born charges with their ground state (8 atoms, 200 k-points, 10×10×10 k-mesh for the density and further k-points of its own for the field's response): 81 s on 16 vCPUs (AMD EPYC)."]}}